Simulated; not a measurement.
{"material": "amorphous Al₆₈Ti₂₀Si₁₂ oxide", "nominal_atomic_percent": {"Al": 25.56, "O": 62.41, "Si": 4.51, "Ti": 7.52}, "how_its_cells_were_made": "The learned potential PET-MAD-S 1.6 cooled 6 melts of about 102 atoms (starting temperature 2900 to 3400 K) at 64 to 75 K/ps, with its pressure corrected to DFT's, to 45% of their starting temperature, and then to 300 K in a few ps. VASP, in r²SCAN+rVV10 without spin, then relaxed each glass's atoms and volume at 0 K. Springs kept the hot anions from pairing. So fast a quench leaves more disorder than a real glass has, and the composition may really crystallise or unmix.", "cell": "Number 2 of 6. One cell's values scatter about the glass's.", "atoms_in_the_cell": {"Al": 26, "O": 63, "Si": 5, "Ti": 7}, "structure": {"method": "A learned potential's quench, last relaxed in r²SCAN+rVV10 by our DFT code.", "cubic_cell_side_angstrom": 10.348, "positions_angstrom": {"Al": [[0.96, 5.31, 8.06], [1.79, 6.79, 0.03], [4.21, 9.23, 6.09], [3.26, 4.11, 1.46], [10.06, 8.84, 8.26], [9.3, 4.45, 9.89], [3.85, 1.16, 0.9], [1.93, 3.05, 9.43], [2.78, 9.11, 1.99], [8.54, 4.18, 4.2], [7.26, 9.19, 6.7], [0.25, 4.65, 1.92], [2.27, 7.51, 7.1], [6.36, 6.09, 3.31], [4.0, 8.82, 9.46], [4.34, 6.95, 1.16], [5.74, 3.06, 3.29], [0.47, 5.63, 4.93], [3.38, 6.83, 4.19], [6.76, 6.66, 0.0], [5.41, 0.59, 8.3], [2.47, 3.83, 4.03], [9.7, 1.63, 8.79], [7.74, 9.74, 9.72], [10.24, 9.02, 5.57], [5.57, 6.66, 6.2]], "O": [[4.36, 0.27, 9.7], [2.35, 1.58, 6.68], [2.16, 5.61, 4.14], [3.3, 2.81, 0.24], [3.61, 8.63, 7.79], [1.47, 9.26, 3.19], [4.5, 9.68, 1.8], [9.08, 5.12, 5.63], [9.35, 8.09, 2.0], [7.17, 6.45, 6.85], [10.27, 7.41, 4.58], [2.73, 8.32, 0.34], [5.17, 7.65, 10.07], [4.86, 1.62, 2.41], [4.61, 0.5, 6.77], [0.49, 6.29, 1.14], [6.88, 4.46, 3.67], [4.21, 4.01, 2.94], [9.78, 2.1, 7.12], [2.32, 0.55, 1.58], [5.79, 8.43, 6.07], [6.55, 5.33, 9.2], [5.68, 2.33, 5.0], [9.84, 5.04, 3.4], [7.7, 7.04, 3.77], [8.92, 8.65, 6.88], [6.7, 10.17, 3.31], [9.72, 1.01, 2.71], [2.3, 4.02, 7.9], [4.74, 3.44, 8.03], [0.99, 8.81, 7.05], [0.91, 3.67, 5.09], [8.49, 2.5, 4.85], [7.51, 0.4, 5.84], [3.58, 3.66, 5.61], [2.45, 1.89, 4.09], [5.93, 6.29, 1.62], [4.23, 10.27, 4.43], [0.94, 1.69, 9.42], [0.43, 0.39, 5.07], [2.0, 6.62, 8.68], [7.36, 3.9, 7.07], [6.27, 3.09, 0.33], [3.52, 7.55, 2.62], [0.02, 7.88, 9.73], [9.25, 10.26, 8.94], [4.2, 5.85, 6.99], [9.39, 5.31, 8.18], [1.73, 3.8, 2.28], [8.52, 2.91, 9.37], [7.32, 2.22, 2.71], [8.91, 9.33, 4.27], [5.09, 6.35, 4.5], [3.19, 5.69, 0.66], [3.08, 7.97, 5.49], [6.63, 1.78, 8.01], [9.34, 3.63, 1.2], [7.9, 8.09, 10.29], [0.76, 4.42, 9.7], [1.17, 6.11, 6.5], [7.54, 0.65, 0.5], [8.52, 5.9, 0.35], [6.59, 9.59, 8.36]], "Si": [[3.73, 4.31, 7.12], [9.03, 7.87, 3.56], [9.4, 7.29, 0.59], [8.24, 5.28, 6.99], [5.15, 0.11, 3.07]], "Ti": [[8.24, 0.78, 3.82], [0.74, 2.03, 5.91], [1.15, 0.64, 3.12], [7.12, 2.15, 6.19], [6.4, 3.59, 8.89], [3.73, 1.68, 5.5], [7.83, 2.35, 0.96]]}}, "density": {"method": "The volume that VASP's r²SCAN+rVV10 gave after the learned potential's quench.", "known_error": "It was 4% from the measured density (root mean square) in 45 oxide glasses and dense films.", "g_per_cm3": 3.27}, "thermal_conductivity": {"method": "Calculated by the harmonic theory of Allen and Feldman, in r²SCAN+rVV10 without spin, by our plane-wave PAW DFT code. That relaxed the cell's atoms again at its volume, to 0.003 eV/Å, and found its force constants by perturbation theory, at 500 eV and Γ. They were interpolated to 4×4×4 wavevectors, with the long-ranged forces of the Born charges. A mode's diffusivity sums its couplings to the others by the heat flux, and we gave that sum's delta function a Gaussian's standard deviation of 1.5 meV, which is four spacings of the lower half of the modes. The modes have Bose–Einstein statistics, and the structure is frozen at every temperature. Anharmonicity, the long free paths of sound waves, any electrons' heat and a film's interfaces are left out.", "known_error": "It usually reads low, and it failed its check on films. For about 55 bulk oxide glasses at room temperature, it gave a median 0.8 of the measured value, and 0.65 to 1.1 for eight in ten. About a quarter of those were measured as diffusivities, which we multiplied by our own heat capacities. For 19 oxide and nitride films the median was 0.8 too, but that range was 0.5 to 1.6, and it predicted the changes between one laboratory's films no better than assuming none. In–Zn and In–Ga–Zn oxides read 0.45 to 0.75, and no oxide of Hf or Zr could be checked. Other temperatures are nearly unchecked, and the cold values can be much lower still, as Si₃N₄'s was at 100 K.", "cautions": ["Some of these results are doubtful; see the notes after them."], "at_300_k_w_per_m_k": 1.36, "along_x_y_and_z_at_300_k_w_per_m_k": [1.38, 1.36, 1.33], "by_temperature_w_per_m_k": {"100 K": 0.526, "150 K": 0.826, "200 K": 1.06, "250 K": 1.23, "300 K": 1.36, "400 K": 1.52, "500 K": 1.62, "600 K": 1.68}, "notes_on_the_results": {"cautions": ["In this cell, halving or doubling the Gaussian changes the value at 100 K by 10%."]}}, "dielectric_response": {"method": "Perturbation theory in r²SCAN+rVV10 by our DFT code, on a shifted 2×2×2 mesh, with the ions' part from the harmonic modes at Γ. One soft mode can dominate that part in a cell.", "known_error": "These weren't themselves checked against measurements. In 356 oxide cells both constants were a median 2% above those of a method in VASP, whose static constant erred by about 25% against measured oxides. That one was 1.6 to 1.8 times too high for five of nine films with much La or Zr, and only 0.4 to 0.6 of the four highest measured constants, those of Nb₂O₅, SrTa₂O₆, LaLuO₃ and a bismuth borate.", "electronic_dielectric_constant": 3.22, "static_dielectric_constant": 9.62, "mean_born_charges_e": {"Al": 2.89, "O": -1.95, "Si": 3.46, "Ti": 4.3}}, "run_times": ["r²SCAN+rVV10 relaxation, perturbation theory with a field and Allen–Feldman sums in our DFT code (101 atoms): 380 s on 16 vCPUs (AMD EPYC)."]}